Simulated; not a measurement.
{"formula": "Bi3MnS6", "space_group": "P2_1/m", "property": "electric field gradients and quadrupole couplings", "method": {"name": "r²SCAN", "program": "dft", "known_error": "In our tests on 74 crystals, none a known magnet or with a U, 83 quadrupole couplings lay typically 10% from the measured ones, but small ones can be far off, and in four salts with nearly degenerate d orbitals Fe's Mössbauer splittings were mostly 1.6 to 3 times too large."}, "notes": ["The gradients are for atoms at rest. Vzz is the tensor's principal value of largest size. A coupling is the size of eQVzz/h, for the isotope's tabulated quadrupole moment Q (Stone, IAEA, INDC(NDS)-0833, 2021, and for Bi arXiv:2503.19488). A site's number counts its element's sites in the structure's order. The gradients are calculated with harder PAW data than usual, which can change the gradients at elements other than Bi by about a tenth.", "Spin–orbit coupling is left out, which can move the gradients at and beside Bi. In our tests it moved some heavy elements' by next to nothing, and Bi's in Bi₂Se₃ by over half.", "The gradients are those of the magnetic state, whose order, uneven filling of the orbitals or slight distortion can give a site a gradient or an asymmetry that the structure's symmetry forbids. Where it makes a site's atoms differ, the largest is given. An NQR line leaves out the hyperfine field of that order, which would split it.", "The remaining notes are on the crystal's structure and ground state.", "r²SCAN can choose the wrong magnetic order, or give one to a crystal that really has none."], "caution": "The crystal's structure or ground state is in some doubt; see the notes after the results.", "structure": {"cell": {"a": 9.739, "b": 3.939, "c": 13.117, "beta": 100.57}, "sites": [["Bi", "2e", 0.1162, 0.25, 0.1189], ["Bi", "2e", 0.3745, 0.25, 0.8719], ["Bi", "2e", 0.654, 0.25, 0.4273], ["Mn", "2e", 0.0228, 0.25, 0.617], ["S", "2e", 0.1266, 0.25, 0.472], ["S", "2e", 0.4388, 0.25, 0.0938], ["S", "2e", 0.488, 0.25, 0.6798], ["S", "2e", 0.8242, 0.25, 0.3012], ["S", "2e", 0.8488, 0.25, 0.0406], ["S", "2e", 0.8823, 0.25, 0.7407]], "relaxed_in": "r²SCAN", "starting_structure": "a calculated one from the Alexandria database"}, "values": {"sites": {"Bi1": {"Vzz_1e21_V_per_m2": -9.33, "asymmetry": 0.34, "Vzz_axis": "at 12° to its shortest bond (to S)", "isotope": "209Bi", "quadrupole_coupling_size_MHz": 95.2, "highest_NQR_line_MHz": 15.7}, "Bi2": {"Vzz_1e21_V_per_m2": 16.5, "asymmetry": 0.64, "Vzz_axis": "at 86° to its shortest bond (to S)", "isotope": "209Bi", "quadrupole_coupling_size_MHz": 168, "highest_NQR_line_MHz": 27.1}, "Bi3": {"Vzz_1e21_V_per_m2": -38.1, "asymmetry": 0.16, "Vzz_axis": "at 21° to its shortest bond (to S)", "isotope": "209Bi", "quadrupole_coupling_size_MHz": 389, "highest_NQR_line_MHz": 64.7}, "Mn": {"Vzz_1e21_V_per_m2": -1.16, "asymmetry": 0.45, "isotope": "55Mn", "quadrupole_coupling_size_MHz": 9.27, "highest_NQR_line_MHz": 2.68}, "S1": {"Vzz_1e21_V_per_m2": -1.58, "asymmetry": 0.14, "isotope": "33S", "quadrupole_coupling_size_MHz": 2.65, "highest_NQR_line_MHz": 1.33}, "S2": {"Vzz_1e21_V_per_m2": -7.64, "asymmetry": 0.02, "isotope": "33S", "quadrupole_coupling_size_MHz": 12.8, "highest_NQR_line_MHz": 6.41}, "S3": {"Vzz_1e21_V_per_m2": -7.04, "asymmetry": 0.33, "isotope": "33S", "quadrupole_coupling_size_MHz": 11.8, "highest_NQR_line_MHz": 6.01}, "S4": {"Vzz_1e21_V_per_m2": 7.93, "asymmetry": 0.34, "isotope": "33S", "quadrupole_coupling_size_MHz": 13.3, "highest_NQR_line_MHz": 6.78}, "S5": {"Vzz_1e21_V_per_m2": 6.67, "asymmetry": 0.5, "isotope": "33S", "quadrupole_coupling_size_MHz": 11.2, "highest_NQR_line_MHz": 5.82}, "S6": {"Vzz_1e21_V_per_m2": -8.25, "asymmetry": 0.43, "isotope": "33S", "quadrupole_coupling_size_MHz": 13.8, "highest_NQR_line_MHz": 7.13}}}, "ground_state": {"method": "r²SCAN", "program": "dft", "energy_above_hull_meV_per_atom": 62, "magnetic_order": "antiferromagnetic"}, "notes_on_the_results": {"notes": ["By Löwdin's projections, Bi1's p orbital along the axis of Vzz holds 0.73 electrons, and the two across it 0.72 each on average; Bi2's p orbital along the axis of Vzz holds 0.71 electrons, and the two across it 0.73 each on average; Bi3's p orbital along the axis of Vzz holds 0.84 electrons, and the two across it 0.73 each on average. These counts move charge from anions to cations, so they compare only between sites with like neighbours, and to about 0.03 electron. In our tests an imbalance of under 0.2 electron followed the gradient poorly.", "The remaining notes are on the crystal's structure and ground state.", "Without a U, the gap in r²SCAN of a compound with moments on an open d shell can be several times too narrow."]}, "run_times": {"this_property": ["r²SCAN single point with electric field gradients (20 atoms, 84 k-points, spin-polarised, 800 eV cutoff): 2.4 min on 16 vCPUs (AMD EPYC).", "r²SCAN single point (20 atoms, 84 k-points, spin-polarised): 85 s on 16 vCPUs (AMD EPYC).", "Together these used 60 vCPU-minutes."]}}